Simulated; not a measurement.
{"formula": "Zn4Te3Se", "space_group": "P-43m", "property": "barrier to an atom's migration", "of": {"atom": "Se", "mechanism": "interstitial", "path": "the easiest"}, "method": {"name": "HSE06 in a supercell, on paths from nudged elastic bands in the learned potential PET-MAD", "program": "The DFT code, with UPET 0.3.1 and ASE 3.30 for the paths", "known_error": "In our tests on 21 barriers of charged defects in insulators, nearly all of them vacancies, HSE06 missed the measured one by 0.16 eV on average and was too low in 17, where r²SCAN missed by 0.13 eV; none of those defects was neutral."}, "notes": ["The barrier is the least energy, above the lowest form of one isolated interstitial, at which the hops that were found join into an endless path. The energy to make the interstitial, its binding to other defects, and zero-point motion are left out.", "The supercell has 64 atoms and repeats every 11.9 Å, with the crystal's lattice held. The supercell is neutral, but its interstitial may pass charge to the crystal's bands, and a real one may be charged. The lattice is r²SCAN+rVV10's, and HSE06's own could give another barrier. Nothing is added to HSE06 for the dispersion forces that the ground state's method has.", "The potential's own values and the hops' lengths come from structures that the learned potential PET-MAD relaxed and DFT didn't. The potential was trained on r²SCAN.", "HSE06 samples the supercell's whole zone with one special k-point.", "The limiting hop is that of DFT's path, and needn't be the one that sets the potential's own barrier.", "For such a defect a potential can be much farther from DFT than for a simple ion in a salt.", "Fixed settings of the search for hops, unless a run says otherwise: BFGS relaxes the defect's forms to 0.015 eV/Å or for 150 steps, whichever comes first. A band starts with 5 to 9 images between its ends, and has springs of 1 eV/Å² and the improved tangent. FIRE moves it to 0.3 eV/Å or for 25 steps, and then, with its top image climbing and looser limits for the others, to 0.04 eV/Å or for 80 steps. A band that passes a resting place is split there. A top image that hasn't settled is then moved on its own, by BFGS. A hop is given up if its ends relax to other places, if over 0.12 eV/Å is left on its top image, or if an atom jumps over 2.2 Å between images. In a larger cell BFGS relaxes each form and saddle to 0.01 eV/Å or for 110 steps, with a saddle kept from moving along its band. Any band still running 120 minutes into the search is stopped, and so is any relaxation at 180 minutes.", "Fixed settings of DFT's correction of a hop: it takes up to 10 quasi-Newton steps, which start from the potential's force constants and move no atom over 0.2 Å. They end once the next is predicted to change the energy by under 0.02 eV, or 0.06 after the last that is allowed, and that change is added. A saddle whose first forces reach 0.15 eV/Å (rms) is also tested by a step off it, if any step is left. HSE06 takes its own such steps after the semilocal functional's, from that one's geometry and force constants wherever it has settled the cell.", "The values leave out spin–orbit coupling.", "The remaining notes are on the crystal's structure and ground state.", "The gap in r²SCAN+rVV10 is typically 20 to 30% too narrow, by our tests.", "With spin–orbit coupling a gap in r²SCAN+rVV10 is usually too narrow, so it needn't be nearer the real one than the gap without."], "caution": "Some of these results are doubtful; see the notes after them.", "values": {"barrier_eV": 0.8, "path_crosses_the_crystal": "in all three directions", "hops_calculated_in_DFT": [{"between": "form B and form B", "length_Å": 1.52, "saddle_above_the_lowest_form_eV": 0.48}, {"between": "form B and form B", "length_Å": 1.25, "direction": "along ⟨110⟩", "saddle_above_the_lowest_form_eV": 0.63}, {"between": "form B and form B", "length_Å": 1.5, "direction": "along ⟨110⟩", "saddle_above_the_lowest_form_eV": 0.8}], "energy_above_the_lowest_form_eV": {"form A": 0.0, "form B": 0.35}, "neighbours_of_the_moving_atom": {"at_the_limiting_saddle": "1 Zn at 2.29 Å and 2 Te at 2.71 to 2.75 Å", "nearest_other_atom_there": "Zn at 3.07 Å", "nearest_Zn_there_had_they_not_moved": "1.77 Å"}, "by_the_learned_potential_alone": {"barrier_without_size_correction_eV": 0.48, "energies_along_the_limiting_hop_without_size_correction_eV": [0.18, 0.26, 0.37, 0.41, 0.38, 0.26, 0.19], "limiting_hop_bows_by_Å": 0.2}}, "structure": {"cell": {"a": 5.974}, "sites": [["Zn", "4e", 0.2406, 0.2406, 0.2406], ["Te", "3c", 0, 0.5, 0.5], ["Se", "1a", 0, 0, 0]], "relaxed_in": "r²SCAN+rVV10", "starting_structure": "an ordered model of a disordered alloy, made by putting other elements into a structure from the Materials Project or the Crystallography Open Database and relaxing it with the learned potential PET-OMat"}, "ground_state": {"method": "r²SCAN+rVV10", "program": "dft", "energy_above_hull_meV_per_atom": 18, "magnetic_order": "none"}, "notes_on_the_results": {"notes": ["As the potential relaxes it in this supercell, without DFT, the interstitial can rest in several forms. Form A is a pair of Se atoms 2.34 Å apart, in place of one on a site of Se. Form B, which is 0.17 eV higher, is at (0.11, 0.29, 0.57), with 2 Zn at 2.37 to 2.48 Å and 1 Te at 2.53 Å (1 atom of Te has moved 1.2 Å).", "For 1 of the other saddles, DFT's energy is that of a structure which the potential relaxed and DFT didn't, since DFT's forces on it were already small.", "The barrier isn't corrected for the strain between the defect and its periodic copies, which is often worth 0.1 eV. The potential's correction, from a cell of 256 atoms (20.7 Å), wasn't applied, since the potential is too far from HSE06 here.", "For comparison, r²SCAN+rVV10 by the DFT code puts the limiting saddle 0.78 eV above the same form of the interstitial, in the same supercell, where HSE06 has 0.80. The semilocal functional's forces were already small for the interstitial, which it left as the potential had relaxed it.", "The interstitial and the saddle were both started with a spin, and ended with none.", "On the interstitial as the potential had relaxed it, HSE06 found forces of 0.07 eV/Å (rms), and took 1 step, which moved atoms by up to 0.09 Å. On the saddle as r²SCAN+rVV10 had relaxed it, HSE06 found forces of 0.05 eV/Å (rms), so small that the gain from relaxing was only estimated.", "In the supercell the potential has 0.48 eV for the saddle that limits its own easiest path, and on the same structures, with no atom moved, a second potential, PET-OMat, has 0.50 eV.", "The search follows a limited number of forms and hops, and can miss a lower path. Of 7 candidate hops, 6 were followed to a saddle, and 1 of those proved to be several hops in a row."]}, "run_times": {"this_property": ["HSE06 single point (8 atoms, 32 k-points): 10 s on 16 vCPUs (AMD EPYC).", "HSE06 single point, 6 runs (65 atoms, 1 k-point, spin-polarised): 1.7 to 2.4 min each on 32 vCPUs, summing to 12 min.", "The learned potential PET-MAD, relaxations and nudged elastic bands for an interstitial's hops (65 atoms, at least 6 paths, minima and saddles relaxed again with 257 atoms): 3.3 min on 16 vCPUs (Intel Xeon).", "The learned potential PET-MAD, finite-difference Hessian to precondition DFT's steps, 5 runs (65 atoms): 41 to 84 s each on 4 vCPUs (AMD EPYC), summing to 5.5 min.", "r²SCAN+rVV10 single point, 8 runs (65 atoms, 1 k-point, spin-polarised): 25 to 29 s each on 16 vCPUs, summing to 3.5 min.", "Together these used 8.6 vCPU-hours."]}}